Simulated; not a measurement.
{"formula": "CsK2Mg3H9", "space_group": "R-3m", "property": "electric field gradients and quadrupole couplings", "method": {"name": "r²SCAN", "program": "dft", "known_error": "In our tests on 74 crystals, 83 quadrupole couplings of various elements lay typically 10% from the measured ones, and within 25% four times in five, though small ones can be far off."}, "notes": ["The gradients are for atoms at rest. Vzz is the tensor's principal value of largest size. A coupling is the size of eQVzz/h, for the isotope's tabulated quadrupole moment Q (Stone, IAEA, INDC(NDS)-0833, 2021). A site's number counts its element's sites in the structure's order.", "Our tests had no ²H.", "The remaining notes are on the crystal's structure and ground state.", "The gap in r²SCAN is typically 20 to 30% too narrow, by our tests."], "values": {"sites": {"Cs": {"Vzz_1e21_V_per_m2": 0.79, "asymmetry": 0.0, "isotope": "133Cs", "quadrupole_coupling_size_MHz": 0.065, "highest_NQR_line_MHz": 0.014}, "K": {"Vzz_1e21_V_per_m2": 0.57, "asymmetry": 0.0, "isotope": "39K", "quadrupole_coupling_size_MHz": 0.825, "highest_NQR_line_MHz": 0.412}, "Mg1": {"Vzz_1e21_V_per_m2": -0.86, "asymmetry": 0.0, "Vzz_axis": "along c", "isotope": "25Mg", "quadrupole_coupling_size_MHz": 4.12, "highest_NQR_line_MHz": 1.24}, "Mg2": {"Vzz_1e21_V_per_m2": -0.22, "asymmetry": 0.0, "Vzz_axis": "along c", "isotope": "25Mg", "quadrupole_coupling_size_MHz": 1.08, "highest_NQR_line_MHz": 0.325}, "H1": {"Vzz_1e21_V_per_m2": 0.55, "asymmetry": 0.13, "isotope": "2H", "quadrupole_coupling_size_MHz": 0.038, "highest_NQR_line_MHz": 0.03}, "H2": {"Vzz_1e21_V_per_m2": -0.27, "asymmetry": 0.35, "isotope": "2H", "quadrupole_coupling_size_MHz": 0.019, "highest_NQR_line_MHz": 0.016}}}, "structure": {"cell": {"a": 5.966, "c": 21.981}, "sites": [["Cs", "3a", 0, 0, 0], ["K", "6c", 0, 0, 0.2138], ["Mg", "3b", 0, 0, 0.5], ["Mg", "6c", 0, 0, 0.3791], ["H", "9e", 0.5, 0, 0], ["H", "18h", 0.1434, 0.8566, 0.558]], "relaxed_in": "r²SCAN", "starting_structure": "a calculated one, made by putting other elements into a structure from the Materials Project or the Crystallography Open Database and relaxing it with the learned potential PET-OMat"}, "ground_state": {"method": "r²SCAN", "program": "dft", "energy_above_hull_meV_per_atom": 34, "magnetic_order": "none"}, "run_times": {"this_property": ["r²SCAN single point with electric field gradients (15 atoms, 196 k-points): 11 s on 4 vCPUs (Intel Xeon)."]}}